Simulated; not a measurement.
{"formula": "Tl3Zn2PdF9", "space_group": "P-3m1", "property": "refractive index and optical absorption", "method": {"name": "r²SCAN by independent particles, moved to HSE06's gap, without excitons, local fields, phonons or spin–orbit coupling", "program": "dft", "known_error": "We have no test on magnets, and in our tests on 54 other crystals with direct gaps over 1.2 eV, it missed the refractive index measured below the gap by 3% on average."}, "notes": ["In a magnet one shift for all transitions is crude, and those within an ion's own shell, which colour many such crystals, are missing. With Tl, spin–orbit coupling could lower the edge by anything from almost nothing to about 1.2 eV, and no value from this spectrum is corrected for that. If p, d or f levels of Tl form a band edge, spin–orbit coupling mixes them, which can brighten a weak or forbidden transition, though not one that parity forbids, and can shrink the spread between polarisations.", "Spin–orbit coupling, which is left out, may change the gap and this spectrum.", "The onsets share the error of HSE06's gap. In our one test on a magnet of a 4d or 5d metal HSE06's gap was about 2 eV wider than the measured one, and in 44 magnetic insulators of 3d metals it missed by 0.7 eV on average.", "The remaining notes are on the crystal's structure and ground state.", "r²SCAN can choose the wrong magnetic order, or give one to a crystal that really has none."], "caution": "Some of these results are doubtful; see the notes after them.", "values": {"refractive_index_at_long_wavelengths": 1.83, "electronic_permittivity": 3.35, "refractive_index_at_589_nm": 1.87, "refractive_index_at_589_nm_by_polarisation": {"across c": 1.87, "along c": 1.86}, "birefringence_at_long_wavelengths": 0.011, "birefringence_at_589_nm": 0.018, "abbe_number": 28, "onset_of_direct_absorption_at_1_per_μm_eV": 3.62, "onset_above_band_gap_eV": 0.13, "onset_of_direct_absorption_at_10_per_μm_eV": 3.86, "direct_absorption_at_589_nm_per_μm": 0, "efficiency_of_an_ideal_solar_cell_0.5_μm_thick_by_direct_absorption_percent": 0.8}, "structure": {"cell": {"a": 5.908, "c": 7.256}, "sites": [["Tl", "1a", 0, 0, 0], ["Tl", "2d", "1/3", "2/3", 0.337], ["Zn", "2d", "1/3", "2/3", 0.8432], ["Pd", "1b", 0, 0, 0.5], ["F", "3e", 0.5, 0, 0], ["F", "6i", 0.1731, 0.8269, 0.6769]], "relaxed_in": "r²SCAN", "starting_structure": "a calculated one from the Alexandria database"}, "ground_state": {"method": "r²SCAN", "program": "dft", "energy_above_hull_meV_per_atom": 6, "magnetic_order": "antiferromagnetic"}, "notes_on_the_results": {"notes": ["Every transition is moved up by 1.52 eV, which makes the least direct gap 3.49 eV, as in HSE06. That is also its band gap.", "The transition across r²SCAN's least direct gap is forbidden or nearly so: its Kane energy 2|p|²/m is under 0.01 eV. No transition at that point up to 3.0 eV higher has a mean Kane energy of 1 eV.", "Some polarisation reaches 1 per μm at 3.61 eV, and at 3.84 eV all of them do, a spread of 0.23 eV. By axis, it is first reached at 3.61 eV across c and 3.84 eV along c.", "Up to 10 eV, the mean ε₂, smoothed by 0.1 eV, has peaks of 0.79 at 3.9 eV, 1.3 at 5.2 eV, 3.8 at 7.7 eV and 5.0 at 9.9 eV.", "The order of its spins splits polarisations that the given structure makes alike, so the spread of the onsets is unsure, and the birefringence may owe something to that order.", "The remaining notes are on the crystal's structure and ground state.", "A non-collinear magnetic order, of which none was calculated, is likely to be lower.", "Without a U, the gap in r²SCAN of a compound with moments on an open d shell can be several times too narrow."]}, "run_times": {"this_property": ["HSE06 single point with band energies (30 atoms, 24 k-points, bands at 5 k-points, spin-polarised): 2.9 min on 16 vCPUs (Intel Xeon).", "r²SCAN single point with independent-particle optics (30 atoms, 144 k-points, 247 bands, k·p interpolation between the k-points, spin-polarised): 7.1 min on 16 vCPUs (Intel Xeon).", "r²SCAN single point with independent-particle optics (30 atoms, 144 k-points, 1 k-point for the optics, 54 empty bands, spin-polarised): 74 s on 16 vCPUs (Intel Xeon).", "Together these used 3.0 vCPU-hours."]}}